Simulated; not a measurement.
{"formula": "Ba8GaN2", "space_group": "C2/m", "property": "magnetic moments under pressure", "method": {"name": "r²SCAN+rVV10, from cells of slightly less and more volume with the shape and atoms relaxed, at 0 K", "program": "dft", "known_error": "In our tests of r²SCAN on three strongly magnetic metals, the net moment's fall with pressure was within 12% of the measured one in two of them, but three times too small in YFe₂, and in 29 crystals whose d ln m/d ln V was 1 or more, another meta-GGA found no magnetic order in half, and typically differed by a factor of two in the rest."}, "caution": "Some of these results are doubtful; see the notes after them.", "structure": {"cell": {"a": 15.927, "b": 10.151, "c": 7.028, "beta": 94.64}, "sites": [["Ba", "4i", 0.1813, 0, 0.2751], ["Ba", "4i", 0.3386, 0, 0.7608], ["Ba", "8j", 0.1111, 0.1976, 0.7346], ["Ga", "2a", 0, 0, 0], ["N", "4i", 0.192, 0, 0.6329]], "relaxed_in": "r²SCAN+rVV10", "starting_structure": "a calculated one from the Alexandria database"}, "values": {"log_moment_slope_with_log_volume": null, "hydrostatic_bulk_modulus_GPa": null}, "ground_state": {"method": "r²SCAN+rVV10", "program": "dft", "energy_above_hull_meV_per_atom": 86, "magnetic_order": "antiferromagnetic"}, "notes_on_the_results": {"notes": ["Under pressure the cell's shape doesn't follow smoothly, so the numbers that follow may be far off, and don't count as results. With 2% less and more volume (steps of 0.02 in ln V), and the shape and atoms relaxed, in the same magnetic order, the pressure changes by +0.09 and −0.09 GPa, which is a bulk modulus of 4.6 GPa. Each 1% of volume changes a by 0.93%, b by −0.56% and c by 0.65%, and the angles too. The integral of the spin density's size, which is 0.37 μB per atom, changes by +0.13% when squeezed and by −0.20% when stretched, so d ln m/d ln V is −0.08.", "The remaining notes are on the crystal's structure and ground state.", "DFT often gives a metal weak moments that the real one lacks, so this one's may not be real."]}, "run_times": {"this_property": ["r²SCAN+rVV10 relaxation in a fixed cell, 9 runs (22 atoms, 96 k-points, spin-polarised): from 1.7 min to 5.9 min (both of those: 3 steps) on 16 vCPUs, summing to 29 min."]}}